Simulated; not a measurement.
{"property": "core-level binding energies and their shifts (XPS)", "surface": "bare monoclinic ZrO₂(-111)", "species": "iPrOH (isopropanol), adsorbed whole. Its O is bonded to 1 Zr of the surface. It donates 1 hydrogen bond.", "structure_from": "r²SCAN+rVV10 in our DFT code relaxed it, after a search with a learned potential. It's the lowest structure found in which the adsorbate stays whole, and its reactions, which may lead lower, weren't searched for. In that functional it lies at -1.56 eV from the clean slab and the free adsorbate.", "series": ["Core levels after adsorption of water and the alcohols, ROH, on bare monoclinic ZrO₂(-111), changing the group R", "Core levels after adsorption of iPrOH on bare oxides, changing the oxide", "Core levels after adsorption of iPrOH on monoclinic ZrO₂(-111), changing how the surface is ended"], "slab": "The slab was cut from the bulk crystal, with 3 trilayers, of which the lowest is held. Its back is bare and relaxed. Here its cell has 73 O, 36 Zr, 3 C and 8 H in all, on 1.33 nm², which makes 0.75 of the added species per nm².", "definition": "A binding energy is the energy that takes one electron out of that atom's core shell, with the other electrons relaxed and the nuclei held, as in the main line of an X-ray photoelectron spectrum (XPS). It counts from the clean face's vacuum level, with the substrate's own lines held where they are on the clean face, as spectra are aligned in practice. A measured spectrum counts from the sample's Fermi level, and so lies several eV lower, so it's the distances between the lines here, the substrate's included, that compare with one. A shift is this line less the other, so that a positive one is a higher binding energy. Its initial-state part is the change in the depth of the shell's Kohn–Sham level without a hole, and its final-state part is the rest, which is negative where the hole is better screened. Satellites, multiplets and vibrations are left out.", "method": "Plane-wave PAW DFT in VASP 6.6.1, in r²SCAN, HSE06 and PBEsol, all on that one structure, with a cutoff of 450 eV, real-space projectors, Gaussian smearing of 0.05 eV, the Γ point, and the Coulomb kernel cut off across the vacuum. The PAW files are O, Zr_sv, C and H. Each energy is the difference of two self-consistent total energies, with and without the hole (ΔSCF). The hole is spherical and has no spin, and the rest of the core is frozen. The runs have no spin. The electron leaves the slab. Our own classical correction turns the thin slab, with a hole in every cell, into a thick solid with one hole. It treats the hole as a charge in a layered dielectric (after Komsa and Pasquarello, Phys. Rev. Lett. 110, 095505, 2013), whose permittivity is the slab's own answer to a field in r²SCAN. With a hole the bands' fillings are held, with few or no empty bands, so VASP's warnings of too few bands and of their order are expected. The energy is minimised until a step gains under 3 meV, or for at most 16 steps (twice, if those still gain over 30), in PBEsol from the ground state's orbitals, and then in each other functional from the last one's. That aims at the state which grows out of the ground state, though where the hole pulls an empty level down, electrons can drift into it. Charges are Bader's, from critic2, and count the hole's own. They're only a rough guide to a shift, since a hole makes its atom's basin swell, and the border between two atoms of one element moves easily. So a species' gain of Bader electrons overstates what the hole draws from the slab, most of all where its atom is bonded to the surface. A bond here is a distance within about 0.4 Å of the sum of two covalent radii.", "scale": "The calculation gives only differences, so each functional is made to match one measured line of each element, which no shift depends on: O 1s at 539.9 eV in H2O gas (as given by Ozaki et al., 2016); C 1s at 290.84 eV in CH4 gas (as given by Wang and Chong, 2025); Zr 3d5/2 at 178.8 eV from the Fermi level in zirconium (as given by the X-Ray Data Booklet), with HSE06 made to match r²SCAN on ZrCl4 gas instead. ", "known_errors": "Our lab check was on OH, water and small molecules on oxides, half of them on TiO₂. r²SCAN missed 14 measured shifts between two lines of one element in one sample by 0.30 eV on average, or 11% of their mean size (HSE06 by 0.31 eV and PBEsol by 0.29 eV), and by 1.1 at most, and had the right sign in 14 of the 14 of 0.2 eV or more. It missed 4 distances between lines of unlike elements by 0.34 eV on average, or 0.16% (HSE06 by 0.26 eV and PBEsol by 0.53 eV), and by 0.5 at most. That met our own marks. It had no case like this one, with such a species on this sort of substrate, so these values' errors may be larger. A transition metal's own line in a compound is less sure: r²SCAN missed 6 measured shifts of Ti, Cr, Fe and Co between gases by 0.45 eV on average, or 18% (HSE06 by 0.30 eV). The scale of Zr is set in a metallic crystal, and carries over to other materials less well. On such scales r²SCAN's binding energies of gases were off from measurements by -0.1 to +0.1 eV for Sn, -1.2 to -0.3 eV for Ti, -1.1 to -0.3 eV for Cr, +0.3 to +0.4 eV for Fe and +0.2 to +0.9 eV for Co (at most 0.3%), and no other element was tested. A distance between such a line and another element's has that error too, and shifts between like compounds should be surer. On the molecules by which we chose the PAW files, r²SCAN's shifts differed on average from those of all-electron PySCF, whose whole core relaxes, by 0.03 eV for O (2%; 8 molecules; 0.05 eV in the final-state part alone), 0.05 eV for C (1%; 10 molecules; 0.03 eV in the final-state part alone) and 0.05 eV for Zr (2%; 4 molecules; 0.05 eV in the final-state part alone). In tests on a few insulators and semiconductors, a line moved by 0.03 eV on average and 0.16 at most with the holes twice as far apart, at the same coverage (21 holes, in PBEsol); by 0.03 eV on average and 0.10 at most with a thicker slab (9 holes, in PBEsol); by 0.01 eV on average and 0.08 at most with a finer k-mesh (15 holes, in PBEsol); by 0.03 eV on average and 0.13 at most with a cutoff of 600 eV and exact projectors (9 holes, in r²SCAN). Between our thin slabs of one compound, the distance of the substrate's own lines from each other varies by up to about 0.4 eV (0.7 in SrTiO₃). No shift of a surface species from a free molecule was checked against measurements, and such a one also has the error of the face's vacuum level. The lines are for this coverage, and include the field of the species in the other cells. In three PBEsol tests outside metals, a quarter of the coverage moved a line by 0.14 to 0.37 eV, or 14 to 27% of the species' change to the vacuum level. A line also depends on its structure: bonds 0.02 Å shorter moved one molecule's Hf 4f by 0.22 eV.", "substrate": {"about": "Its own lines are of a hole on one atom near the clean slab's middle, which is only 4 Å under its outermost atoms, moved by their initial-state shifts to the mean of that element's atoms there.", "binding_energy_eV": {"Zr 3d5/2": {"r²SCAN": 186.73, "HSE06": 186.76, "PBEsol": 186.43}, "O 1s": {"r²SCAN": 535.15, "HSE06": 535.18, "PBEsol": 535.34}}, "standard_deviation_of_those_atoms'_levels_in_r²SCAN_eV": {"Zr": 0.09, "O": 0.29}, "electronic_permittivity_in_the_slab's_middle_in_r²SCAN": 4.9, "change_of_the_vacuum_level_from_the_clean_face's_in_r²SCAN_eV": -0.49}, "lines": [{"line": "O 1s", "atom": "O1", "which_is": "O in iPrOH, bonded to H and C, and to Zr of the surface", "atoms_like_it_with_itself": 1, "bond_lengths_ang": {"H": [1.03], "C": [1.44], "surface Zr": [2.25]}, "hydrogen_bonds": ["donated to O, 1.53 Å from the H"], "height_over_the_clean_face's_outermost_heavy_atom_ang": 0.7, "binding_energy_eV": {"r²SCAN": 537.56, "HSE06": 537.57, "PBEsol": 537.61}, "shifts": [{"from": "the substrate's own line", "eV": {"r²SCAN": 2.41, "HSE06": 2.39, "PBEsol": 2.27}, "initial-state_part_in_r²SCAN_eV": 1.16, "final-state_part_in_r²SCAN_eV": 1.25}, {"from": "free iPrOH's O bonded to H and C", "eV": {"r²SCAN": -0.94, "HSE06": -0.93, "PBEsol": -0.96}, "initial-state_part_in_r²SCAN_eV": 1.23, "final-state_part_in_r²SCAN_eV": -2.17}], "in_r²SCAN": {"bader_charge_without_and_with_the_hole_e": [-1.28, -0.77], "species'_gain_of_bader_electrons_with_the_hole": 0.21, "correction_for_the_hole's_images_already_included_eV": 2.5}}, {"line": "C 1s", "atom": "C2", "which_is": "C in iPrOH, bonded to H, O and 2 C", "atoms_like_it_with_itself": 1, "bond_lengths_ang": {"H": [1.1], "O": [1.44], "C": [1.51, 1.51]}, "height_over_the_clean_face's_outermost_heavy_atom_ang": 1.9, "binding_energy_eV": {"r²SCAN": 291.79, "HSE06": 291.88, "PBEsol": 291.78}, "shifts": [{"from": "free iPrOH's C bonded to H, O and 2 C", "eV": {"r²SCAN": -0.46, "HSE06": -0.43, "PBEsol": -0.52}, "initial-state_part_in_r²SCAN_eV": 0.89, "final-state_part_in_r²SCAN_eV": -1.35}], "in_r²SCAN": {"bader_charge_without_and_with_the_hole_e": [0.51, -0.58], "species'_gain_of_bader_electrons_with_the_hole": 0.14, "correction_for_the_hole's_images_already_included_eV": 2.68}}, {"line": "C 1s", "atom": "C3", "which_is": "C in iPrOH, bonded to 3 H and C", "atoms_like_it_with_itself": 2, "bond_lengths_ang": {"H": [1.09, 1.09, 1.09], "C": [1.51]}, "height_over_the_clean_face's_outermost_heavy_atom_ang": 3.0, "binding_energy_eV": {"r²SCAN": 290.27, "HSE06": 290.3, "PBEsol": 290.26}, "shifts": [{"from": "free iPrOH's C bonded to 3 H and C (the mean of 2 such atoms, at 290.64 eV in r²SCAN, which lie from 290.56 to 290.73)", "eV": {"r²SCAN": -0.37, "HSE06": -0.36, "PBEsol": -0.42}, "initial-state_part_in_r²SCAN_eV": 0.69, "final-state_part_in_r²SCAN_eV": -1.06}], "in_r²SCAN": {"bader_charge_without_and_with_the_hole_e": [0.01, -1.1], "species'_gain_of_bader_electrons_with_the_hole": 0.1, "range_of_the_like_atoms'_initial-state_shifts_from_this_one_eV": [0.0, 0.12], "correction_for_the_hole's_images_already_included_eV": 2.85}}, {"line": "Zr 3d5/2", "atom": "Zr4", "which_is": "surface Zr bonded to 6 O, and to O of the species", "atoms_like_it_with_itself": 1, "bond_lengths_ang": {"O": [2.11, 2.13, 2.13, 2.14, 2.16, 2.22], "species O": [2.25]}, "height_over_the_clean_face's_outermost_heavy_atom_ang": -1.3, "binding_energy_eV": {"r²SCAN": 186.77, "HSE06": 186.82, "PBEsol": 186.45}, "shifts": [{"from": "the substrate's own line", "eV": {"r²SCAN": 0.04, "HSE06": 0.06, "PBEsol": 0.03}, "initial-state_part_in_r²SCAN_eV": -0.04, "final-state_part_in_r²SCAN_eV": 0.08}], "in_r²SCAN": {"bader_charge_without_and_with_the_hole_e": [2.65, 2.7], "correction_for_the_hole's_images_already_included_eV": 2.2}}], "agreement_of_the_functionals": {"shifts_whose_sign_they_agree_on": 4, "shifts_whose_sign_they_disagree_on": 0, "other_shifts_within_0.1_eV_of_zero_in_one_or_more": 1, "their_mean_span": "0.07 eV, or 9% of the shifts' mean size"}, "clean_face's_top_atoms'_binding_energies_in_r²SCAN_eV": ["O bonded to 2 Zr, 0.0 Å deep: 534.21", "Zr bonded to 6 O, 1.4 Å deep: 186.75", "O bonded to 3 Zr, 0.4 Å deep: 534.88", "Zr bonded to 7 O, 1.4 Å deep: 186.50", "O bonded to 4 Zr, 2.1 Å deep: 535.05", "O bonded to 3 Zr, 0.9 Å deep: 534.73", "O bonded to 3 Zr, 2.5 Å deep: 534.99"], "structure": {"about": "In Å, with z along the outward normal. The atoms with lines are numbered, and the rest of the species and the slab's nearest atoms follow.", "cell_ang": [[11.97, 0.0, 0.0], [-4.981, 11.115, 0.0], [0.0, 0.0, 23.0]], "atoms": ["O1 0.00 0.00 0.00", "C2 0.83 -0.07 1.18", "C3 0.13 -0.92 2.22", "Zr4 0.41 0.80 -2.06", "C 1.07 1.35 1.65", "H -0.82 -0.47 2.51", "H -0.06 -1.92 1.83", "H 0.76 -1.01 3.11", "H 1.78 -0.52 0.90", "H 1.54 1.95 0.86", "H 0.12 1.83 1.91", "H 1.73 1.37 2.51", "H -0.49 -0.89 -0.17", "O -1.22 -2.13 -0.71", "O -1.61 0.24 -2.04", "O 1.60 2.39 -2.84", "O 0.84 -1.19 -2.68", "O -0.73 2.59 -1.75", "O 2.42 0.40 -1.36", "O 0.05 0.75 -4.25", "Zr -2.84 -1.39 -1.69", "Zr -0.16 -3.12 -2.18", "O 2.37 4.22 -1.17", "Zr 2.91 -1.64 -1.90", "Zr 3.53 2.31 -1.65", "O 1.69 -3.19 -1.16", "Zr 1.18 -1.09 -4.77", "Zr -2.75 2.03 -1.93", "Zr 1.35 2.36 -5.01", "Zr 0.48 4.28 -2.14", "O 2.49 0.49 -4.95"]}, "run_times": ["the ground state of a slab in VASP, in PBEsol and then r²SCAN and then HSE06, with its answer to a field (120 atoms): 2,516 s on 16 vCPUs (Intel Xeon).", "a core hole of a slab in VASP, in PBEsol and then r²SCAN and then HSE06, 4 runs (120 atoms): 1,829 to 2,678 s each on 16 vCPUs (AMD EPYC)."]}